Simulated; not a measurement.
{"formula": "Rb4PtP2", "space_group": "R-3m", "property": "orbital make-up of the electronic states", "method": {"name": "r²SCAN+rVV10, with Löwdin's projections of the states", "program": "our DFT code", "known_error": "In our tests on 61 crystals, our DFT code and VASP agreed within 0.05 eV on a centre and 1 point on a share nine times in ten, but another choice of orbitals often changes a share by 10 to 60% of itself, and typically moves a centre by 0.1 eV, or by 0.3 for an early metal's d and 0.7 for a metal's p."}, "notes": ["Our DFT code projects the states on free atoms' orbitals, made orthogonal by Löwdin's method, and our own script averages over energy, so counts and shares are approximate.", "A shell's centre is the mean energy of the middle 80% of its filled states, over all its element's atoms, and its marks are the means around their 10% and 90% points. Its count includes its share of the bonds, so a formally empty shell has one too.", "Energies are from the valence-band top, and states are counted down to −12 eV, or −17 for Rb 4p and P 3p. A shell may have gaps between its marks, so its centre is a mean and needn't be a level. Weight in a distant band can pull a mark far out, and the centre too.", "The shares of the highest filled and the lowest empty state are means over any states that are degenerate with them. Those within 0.3 eV can differ, since a flatter band nearby can outweigh that state.", "The rest of the states lies in shells that aren't named, such as most elements' outer s, or in no orbital, as between the atoms. Most metals' empty p shells aren't projected on, so their neighbours' counts and shares take in part of that weight.", "These states are calculated without spin–orbit coupling, which would split Pt 5d and Rb 4p.", "The remaining notes are on the crystal's structure and ground state.", "Without a U, the gap in r²SCAN+rVV10 of a compound with moments on an open d shell can be several times too narrow.", "The magnetic orders were compared without spin–orbit coupling, which is strong on Pt, and can change which is lowest.", "r²SCAN+rVV10 can choose the wrong magnetic order, or give one to a crystal that really has none."], "caution": "The crystal's structure or ground state is in some doubt; see the notes after the results.", "values": {"filled_shells": {"Rb 4p": {"electrons_per_atom": 6.0, "centre_eV": -12.05, "lower_mark_eV": -12.3, "upper_mark_eV": -11.8}, "Pt 5d": {"electrons_per_atom": 9.0, "centre_eV": -2.62, "lower_mark_eV": -4.2, "upper_mark_eV": -1.5}, "P 3p": {"electrons_per_atom": 4.3, "centre_eV": -1.52, "lower_mark_eV": -3.8, "upper_mark_eV": -0.3}}, "shares_within_0.3_eV_of_the_valence_band_top_percent": {"P 3p": 63, "Pt 5d": 23, "the rest": 14}, "shares_within_0.3_eV_of_the_conduction_band_bottom_percent": {"P 3p": 56, "Pt 5d": 23, "the rest": 20}, "shares_of_the_highest_filled_state_percent": {"P 3p": 70, "Pt 5d": 23, "the rest": 7}, "shares_of_the_lowest_empty_state_percent": {"P 3p": 48, "Pt 5d": 22, "the rest": 30}}, "structure": {"cell": {"a": 5.769, "c": 26.845}, "sites": [["Rb", "6c", 0, 0, 0.2111], ["Rb", "6c", 0, 0, 0.3724], ["Pt", "3a", 0, 0, 0], ["P", "6c", 0, 0, 0.0835]], "relaxed_in": "r²SCAN+rVV10", "starting_structure": "a calculated one from the Alexandria database"}, "ground_state": {"method": "r²SCAN+rVV10", "program": "our DFT code", "energy_above_hull_meV_per_atom": 29, "magnetic_order": "antiferromagnetic"}, "notes_on_the_results": {"notes": ["The highest energy at which Rb 4p holds most of the states is −11.72 eV, and the next band begins 1.50 eV above that.", "The remaining notes are on the crystal's structure and ground state.", "A non-collinear magnetic order, of which none was calculated, is likely to be lower.", "In its magnetic order, a distortion strains the crystal by up to 0.2%, which is averaged out in the structure that is given."]}, "run_times": {"this_property": ["Our DFT code, r²SCAN+rVV10 single point with density of states (14 atoms, 60 k-points, 420-point k-mesh for the density of states, spin-polarised): 51 s on 16 vCPUs (AMD EPYC)."]}}